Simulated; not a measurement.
{"formula": "Ra2SrN2", "space_group": "P-3m1", "property": "one free layer's structure and bands, and the energy to peel it off the crystal", "method": {"name": "r²SCAN+rVV10, with HSE06 for the gap that is marked so", "program": "dft", "known_error": "In our tests its exfoliation energies lay within the wide scatter of measurements for three crystals and 35% under the one measurement for a fourth, the gaps of 11 monolayers were on average a fifth narrower than tunnelling spectra give on a substrate (which itself narrows them), and the ionisation energies of three dichalcogenides were within 0.15 eV of the usual values on a substrate, so that with the narrow gaps their affinities came out 0.4 to 0.6 eV too large, while wide-gap BN's ionisation energy was 1.5 eV too small. Those tests were all without HSE06."}, "notes": ["The layer's other figures leave out spin–orbit coupling.", "The layer was relaxed with about 14 Å of vacuum between its images, keeping its symmetry, and wasn't tested for distortions or unstable vibrations. Its cell is converged to about 0.3% by its stress, with any steps made between relaxations in fixed cells.", "The space group and the ground state are the bulk crystal's, as are the sizes of the errors in the later notes, though their warnings about the method hold for the layer too.", "The remaining notes are on the crystal's structure and ground state.", "Nearly all the compounds of Ra from which the hull is built are copies of like elements' compounds, so a missing competing phase is likelier than usual."], "caution": "Some of these results are doubtful; see the notes after them.", "structure": {"free_layer": {"layer_group_in_its_standard_setting": "p-3m1", "cell": {"a": 3.909, "b": 3.909, "gamma": 120.0}, "columns": ["element", "x", "y", "height_Å"], "atoms": [["Ra", 0.3333, 0.6667, -3.034], ["Ra", 0.6667, 0.3333, 3.034], ["Sr", 0.0, 0.0, 0.0], ["N", 0.6667, 0.3333, -1.677], ["N", 0.3333, 0.6667, 1.677]], "relaxed_in": "r²SCAN+rVV10"}, "bulk_crystal": {"cell": {"a": 3.909, "c": 10.143}, "sites": [["Ra", "2d", "1/3", "2/3", 0.299], ["Sr", "1a", 0, 0, 0], ["N", "2d", "1/3", "2/3", 0.8354]], "relaxed_in": "r²SCAN+rVV10", "starting_structure": "a guess, made by putting other elements into another crystal's structure, with its cell estimated from like compounds, by learned potentials and a fit to DFT's volumes"}}, "values": {"exfoliation_energy_meV_per_Å2": 23.7, "exfoliation_energy_meV_per_atom": 63, "exfoliation_energy_from_a_better_stacking_meV_per_Å2": 23.9, "layer_band_gap_eV": 0.07, "layer_gap_is_direct": false, "layer_least_direct_gap_eV": 0.41, "layer_valence_top_at": "M", "layer_conduction_bottom_at": "Γ", "layer_band_gap_hse06_eV": 0.32, "layer_band_gap_with_spin_orbit_eV": 0.07, "layer_ionisation_energy_eV": 2.15, "layer_electron_affinity_eV": 2.08, "layer_magnetic_order": "none", "layer_thickness_between_outermost_nuclei_Å": 6.07, "layer_strain_when_freed_percent": 0.0, "layer_spacing_in_the_crystal_Å": 10.14, "shortest_contact_between_layers_Å": 4.66}, "ground_state": {"method": "r²SCAN+rVV10", "program": "dft", "energy_above_hull_meV_per_atom": 17, "magnetic_order": "none"}, "notes_on_the_results": {"notes": ["By an estimate from runs of rigid layers, the crystal would gain 0.3 meV/Å² by sliding its layers to another stacking.", "Where the edges lie is less sure than the gap, since other valleys may come close.", "In HSE06, by the DFT code, at the same positions and without spin–orbit coupling, the layer's gap is 0.32 eV, indirect by 0.34 eV. The crystal's gap in HSE06 is 0.07 eV.", "In the DFT code's r²SCAN+rVV10, the layer's gap is 0.07 eV with spin–orbit coupling and 0.07 eV without.", "The shortest contact between the crystal's layers is Ra–Ra, which may be partly a chemical bond, unlike those in the van der Waals crystals of our tests.", "The remaining notes are on the crystal's structure and ground state.", "The ground state's bands, in r²SCAN+rVV10, touch or overlap only slightly, and that functional can close a real gap.", "Spin–orbit coupling takes the ground state's density of states at the Fermi level from 0.06 to 0.00 per eV per atom."]}, "run_times": {"this_property": ["r²SCAN+rVV10 single point, 6 runs (5 atoms): from 31 s to 66 s (both of those: 1,372 k-points) on 4 vCPUs (Intel Xeon), summing to 4.0 min.", "r²SCAN+rVV10 single point (5 atoms, 1,372 k-points): 28 s on 16 vCPUs (Intel Xeon).", "r²SCAN+rVV10 relaxation in a fixed cell, 2 runs (5 atoms, 196 k-points, cell with vacuum, 3 steps): 27 to 33 s each on 16 vCPUs (Intel Xeon).", "r²SCAN+rVV10 single point with band energies, 2 runs (5 atoms, 196 k-points, bands at 115 k-points, cell with vacuum): 18 to 34 s each on 16 vCPUs (Intel Xeon).", "r²SCAN+rVV10 single point with band energies, 2 runs (5 atoms, 196 k-points, bands at 18 k-points, cell with vacuum): 30 to 34 s each on 4 vCPUs (Intel Xeon).", "HSE06 single point with band energies, 4 runs (5 atoms): from 28 s (144 k-points, bands at 3 k-points) to 47 s (98 k-points, bands at 2 k-points, cell with vacuum) on 16 vCPUs (Intel Xeon), summing to 2.8 min.", "r²SCAN+rVV10+SOC single point with band energies (5 atoms, 144 k-points, bands at 10 k-points): 49 s on 16 vCPUs (Intel Xeon).", "Together these used 1.9 vCPU-hours."]}}